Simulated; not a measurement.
{"material": "monolayer Bi₂Se₃ on TaC(100)", "family": "contacts to monolayer semiconductors", "design": {"channel": "Bi2Se3", "contact": "TaC", "face": null}, "system": "monolayer Bi₂Se₃ on TaC(100)", "channel": "Bi₂Se₃", "contact": "TaC", "contact_structure": "rock salt", "contact_face": "(100)", "method": "One unstrained sheet on a slab of the contact, relaxed in r²SCAN+rVV10 by our DFT code, with 0.1 eV of Gaussian smearing, from a structure that the learned potential PET-MAD had chosen and relaxed. The Fermi level and the electrostatic potential are from r²SCAN+rVV10 single points in our DFT code. The work of separation is from r²SCAN+rVV10 single points on the whole and its two parts, in our DFT code. The free sheet's HSE06 band edges, from our DFT code, with spin–orbit shifts from HSE06 runs with and without the coupling in our DFT code, are placed by the electrostatic potential at the sheet's innermost atoms. The values are the cells' weighted mean. The check against measurements used spin–orbit shifts from r²SCAN+rVV10 in VASP, and wasn't repeated with the shifts that are used here.", "check_against_measurements": {"summary": "Against published spectra of 18 monolayers on clean conductors (such as those of Bruix et al.), hole barriers were 0.20 eV off (root mean square, and 0.64 at worst), and the change from one channel to another 0.13 eV off, while three monolayer transistors' electron barriers (Xing et al. and Liu et al.) were 0.16 to 0.63 eV under the calculated ones. The change from one contact to another is much less sure: in those spectra it was 0.23 eV off, no better than predicting no change (0.20), and in devices, mostly of thicker flakes that were calculated as one sheet, it was 0.34 eV off against 0.42, a gain that rests on one laboratory's series, with only 5 of 14 large calculated changes measured at half their size or more. One more measured contact gave no result, as its relaxation didn't settle. A later comparison, with one spectrum each of MoSSe, WSSe, PtTe₂, phosphorene, arsenene and PbI₂ (such as that of Sakano et al.), was worse: their hole barriers were 0.38 eV off (0.73 for phosphorene), and a change of channel 0.41 eV, against 0.73 for predicting none. Beyond those, only the dichalcogenides of Mo and W, PtSe₂, InSe and GaSe were compared. The other properties, the metallic compounds and most of the other contacts weren't.", "properties": {"electron barrier": {"bar": "missed, with an error of 0.23 eV in a change of contact in spectra, against 0.20 for predicting no change, though it met the bar in devices and, over all the spectra, for a change of channel", "least_change_taken_as_resolved": "0.45 eV"}, "hole barrier": {"bar": "missed, with an error of 0.23 eV in a change of contact in spectra, against 0.20 for predicting no change, though it met the bar in devices and, over all the spectra, for a change of channel", "least_change_taken_as_resolved": "0.45 eV"}}, "failed": {"a barrier's change between two contacts, against spectra": "an error in a change of 0.23 eV, against a bar of 0.40 and 0.20 for predicting no change, though it beat that against devices"}}, "limits": "This is an ideal, clean and static contact to an undoped sheet, unlike a metal that is evaporated straight onto one. The free sheet's edges are moved rigidly, which leaves out the contact's screening of the gap and the mixing of their states. Barriers read from transistors can be far lower. Only pure Fe, Co and Ni have spin, and no charge density wave is looked for, though a contact's free top layer can relax into one. The sheet can shift one thin slab's work function by up to about 0.3 eV.", "caution": "Some of these results are doubtful; see the notes after them.", "definitions": "The electron barrier is the sheet's conduction edge less the Fermi level, and the hole barrier the Fermi level less its valence edge. The spacing is between the two facing planes of atoms. The work of separation parts the two without letting either relax.", "free_sheet": {"structure": "quintuple layer", "lattice_A": [4.129, 4.129], "ionisation_energy_eV": 6.283, "electron_affinity_eV": 5.511}, "values": {"electron_barrier_eV": -1.037, "hole_barrier_eV": 1.808, "work_function_of_slab_underside_eV": 3.632, "vacuum_level_change_on_adding_sheet_eV": 0.896, "rigid_work_of_separation_J_per_m2": 0.777, "spacing_between_outer_planes_A": 2.861}, "cells": [{"contact_thickness": "4 planes", "contact_strains": [0.0156, -0.0227], "area_A2": 147.68, "weight": 0.5, "values": {"electron_barrier_eV": -1.037, "hole_barrier_eV": 1.809, "work_function_of_slab_underside_eV": 3.591, "vacuum_level_change_on_adding_sheet_eV": 0.937, "rigid_work_of_separation_J_per_m2": 0.776, "spacing_between_outer_planes_A": 2.874}, "largest_force_eV_per_A": 0.029, "structure_from_learned_potential": {"cell_A": [[0.0, 7.152, 0.0], [-20.647, 0.0, 0.0], [0.0, 0.0, 30.805]], "symbols": ["Bi", "Bi", "Se", "Se", "Se", "Bi", "Bi", "Se", "Se", "Se", "Bi", "Bi", "Se", "Se", "Se", "Bi", "Bi", "Se", "Se", "Se", "Bi", "Bi", "Se", "Se", "Se", "Bi", "Bi", "Se", "Se", "Se", "Bi", "Bi", "Se", "Se", "Se", "Bi", "Bi", "Se", "Se", "Se", "Bi", "Bi", "Se", "Se", "Se", "Bi", "Bi", "Se", "Se", "Se", "Ta", "Ta", "Ta", "Ta", "Ta", "Ta", "Ta", "Ta", "Ta", "Ta", "Ta", "Ta", "Ta", "Ta", "Ta", "C", "C", "C", "C", "C", "C", "C", "C", "C", "C", "C", "C", "C", "C", "C", "Ta", "Ta", "Ta", "Ta", "Ta", "Ta", "Ta", "Ta", "Ta", "Ta", "Ta", "Ta", "Ta", "Ta", "Ta", "C", "C", "C", "C", "C", "C", "C", "C", "C", "C", "C", "C", "C", "C", "C", "Ta", "Ta", "Ta", "Ta", "Ta", "Ta", "Ta", "Ta", "Ta", "Ta", "Ta", "Ta", "Ta", "Ta", "Ta", "C", "C", "C", "C", "C", "C", "C", "C", "C", "C", "C", "C", "C", "C", "C", "Ta", "Ta", "Ta", "Ta", "Ta", "Ta", "Ta", "Ta", "Ta", "Ta", "Ta", "Ta", "Ta", "Ta", "Ta", "C", "C", "C", "C", "C", "C", "C", "C", "C", "C", "C", "C", "C", "C", "C"], "positions_A": [[-25.254, 2.425, 22.203], [-23.236, 3.517, 18.292], [-25.272, 4.801, 20.312], [-25.179, 2.256, 16.632], [-23.222, 3.586, 23.805], [-27.289, 6.008, 22.19], [-25.267, 7.154, 18.28], [-27.286, 8.487, 20.13], [-27.327, 6.165, 16.633], [-25.282, 7.176, 23.789], [-21.177, 2.345, 22.253], [-19.144, 3.51, 18.356], [-21.193, 4.768, 20.221], [-21.265, 2.397, 16.698], [-19.068, 3.513, 23.802], [-23.238, 5.959, 22.242], [-21.191, 7.082, 18.33], [-23.211, 8.344, 20.257], [-23.254, 5.871, 16.633], [-21.135, 7.146, 23.803], [-17.059, 2.339, 22.251], [-14.962, 3.588, 18.331], [-17.061, 4.658, 20.262], [-17.139, 2.231, 16.744], [-14.963, 3.542, 23.75], [-19.111, 5.915, 22.234], [-17.059, 7.113, 18.397], [-19.171, 8.266, 20.276], [-19.124, 5.859, 16.818], [-17.008, 7.073, 23.785], [-12.875, 2.386, 22.174], [-10.746, 3.666, 18.296], [-12.892, 4.766, 20.143], [-12.837, 2.481, 16.803], [-10.819, 3.606, 23.723], [-14.99, 5.914, 22.208], [-12.874, 7.219, 18.338], [-14.913, 8.314, 20.181], [-15.018, 6.001, 16.795], [-12.876, 7.135, 23.706], [-8.757, 2.437, 22.184], [-6.636, 3.628, 18.257], [-8.633, 4.854, 20.101], [-8.627, 2.537, 16.616], [-6.716, 3.656, 23.728], [-10.805, 6.01, 22.179], [-8.695, 7.23, 18.268], [-10.828, 8.371, 20.205], [-10.662, 5.989, 16.683], [-8.793, 7.238, 23.718], [-2.744, 5.734, 13.728], [-1.35, 2.851, 13.685], [0.017, 0.003, 13.643], [-5.506, 4.291, 13.642], [-4.136, 1.462, 13.69], [-9.659, 5.728, 13.677], [-8.269, 2.851, 13.717], [-6.883, -0.035, 13.683], [-12.395, 4.281, 13.641], [-11.024, 1.425, 13.64], [-16.506, 5.723, 13.649], [-15.134, 2.865, 13.641], [-13.767, 0.002, 13.644], [-19.26, 4.316, 13.649], [-17.879, 1.448, 13.671], [-19.929, 2.15, 13.828], [-18.564, 6.46, 13.822], [-17.195, 3.604, 13.832], [-2.053, 0.731, 13.849], [-0.665, 5.014, 13.849], [-6.208, 2.14, 13.834], [-4.814, 6.44, 13.839], [-3.43, 3.59, 13.839], [-8.961, 0.687, 13.847], [-7.587, 4.983, 13.833], [-13.084, 2.136, 13.807], [-11.725, 6.442, 13.815], [-10.35, 3.569, 13.843], [-15.819, 0.722, 13.833], [-14.446, 4.993, 13.824], [-2.065, 0.715, 11.489], [-0.688, 5.007, 11.489], [-19.959, 2.146, 11.489], [-4.818, 6.437, 11.489], [-3.441, 3.576, 11.489], [-8.947, 0.715, 11.489], [-7.571, 5.007, 11.489], [-6.194, 2.146, 11.489], [-11.7, 6.437, 11.489], [-10.324, 3.576, 11.489], [-15.83, 0.715, 11.489], [-14.453, 5.007, 11.489], [-13.077, 2.146, 11.489], [-18.583, 6.437, 11.489], [-17.206, 3.576, 11.489], [-19.271, 4.292, 11.592], [-17.894, 1.43, 11.592], [-16.518, 5.722, 11.592], [-1.376, 2.861, 11.592], [0.0, 0.0, 11.592], [-5.506, 4.292, 11.592], [-4.13, 1.43, 11.592], [-2.753, 5.722, 11.592], [-8.259, 2.861, 11.592], [-6.882, 0.0, 11.592], [-12.388, 4.292, 11.592], [-11.012, 1.43, 11.592], [-9.635, 5.722, 11.592], [-15.141, 2.861, 11.592], [-13.765, 0.0, 11.592], [-1.376, 2.861, 9.385], [0.0, 0.0, 9.385], [-19.271, 4.292, 9.385], [-4.13, 1.43, 9.385], [-2.753, 5.722, 9.385], [-8.259, 2.861, 9.385], [-6.882, 0.0, 9.385], [-5.506, 4.292, 9.385], [-11.012, 1.43, 9.385], [-9.635, 5.722, 9.385], [-15.141, 2.861, 9.385], [-13.765, 0.0, 9.385], [-12.388, 4.292, 9.385], [-17.894, 1.43, 9.385], [-16.518, 5.722, 9.385], [-18.583, 6.437, 9.265], [-17.206, 3.576, 9.265], [-15.83, 0.715, 9.265], [-0.688, 5.007, 9.265], [-19.959, 2.146, 9.265], [-4.818, 6.437, 9.265], [-3.441, 3.576, 9.265], [-2.065, 0.715, 9.265], [-7.571, 5.007, 9.265], [-6.194, 2.146, 9.265], [-11.7, 6.437, 9.265], [-10.324, 3.576, 9.265], [-8.947, 0.715, 9.265], [-14.453, 5.007, 9.265], [-13.077, 2.146, 9.265], [-0.688, 5.007, 7.218], [-19.959, 2.146, 7.218], [-18.583, 6.437, 7.218], [-3.441, 3.576, 7.218], [-2.065, 0.715, 7.218], [-7.571, 5.007, 7.218], [-6.194, 2.146, 7.218], [-4.818, 6.437, 7.218], [-10.324, 3.576, 7.218], [-8.947, 0.715, 7.218], [-14.453, 5.007, 7.218], [-13.077, 2.146, 7.218], [-11.7, 6.437, 7.218], [-17.206, 3.576, 7.218], [-15.83, 0.715, 7.218], [-17.894, 1.43, 7.0], [-16.518, 5.722, 7.0], [-15.141, 2.861, 7.0], [0.0, 0.0, 7.0], [-19.271, 4.292, 7.0], [-4.13, 1.43, 7.0], [-2.753, 5.722, 7.0], [-1.376, 2.861, 7.0], [-6.882, 0.0, 7.0], [-5.506, 4.292, 7.0], [-11.012, 1.43, 7.0], [-9.635, 5.722, 7.0], [-8.259, 2.861, 7.0], [-13.765, 0.0, 7.0], [-12.388, 4.292, 7.0]]}, "structure_after_dft": {"cell_A": [[0.0, 7.152, 0.0], [-20.647, 0.0, 0.0], [0.0, 0.0, 30.805]], "symbols": ["Bi", "Bi", "Se", "Se", "Se", "Bi", "Bi", "Se", "Se", "Se", "Bi", "Bi", "Se", "Se", "Se", "Bi", "Bi", "Se", "Se", "Se", "Bi", "Bi", "Se", "Se", "Se", "Bi", "Bi", "Se", "Se", "Se", "Bi", "Bi", "Se", "Se", "Se", "Bi", "Bi", "Se", "Se", "Se", "Bi", "Bi", "Se", "Se", "Se", "Bi", "Bi", "Se", "Se", "Se", "Ta", "Ta", "Ta", "Ta", "Ta", "Ta", "Ta", "Ta", "Ta", "Ta", "Ta", "Ta", "Ta", "Ta", "Ta", "C", "C", "C", "C", "C", "C", "C", "C", "C", "C", "C", "C", "C", "C", "C", "Ta", "Ta", "Ta", "Ta", "Ta", "Ta", "Ta", "Ta", "Ta", "Ta", "Ta", "Ta", "Ta", "Ta", "Ta", "C", "C", "C", "C", "C", "C", "C", "C", "C", "C", "C", "C", "C", "C", "C", "Ta", "Ta", "Ta", "Ta", "Ta", "Ta", "Ta", "Ta", "Ta", "Ta", "Ta", "Ta", "Ta", "Ta", "Ta", "C", "C", "C", "C", "C", "C", "C", "C", "C", "C", "C", "C", "C", "C", "C", "Ta", "Ta", "Ta", "Ta", "Ta", "Ta", "Ta", "Ta", "Ta", "Ta", "Ta", "Ta", "Ta", "Ta", "Ta", "C", "C", "C", "C", "C", "C", "C", "C", "C", "C", "C", "C", "C", "C", "C"], "positions_A": [[-25.246, 2.427, 22.196], [-23.272, 3.49, 18.292], [-25.269, 4.834, 20.29], [-25.219, 2.284, 16.626], [-23.183, 3.589, 23.775], [-27.308, 6.012, 22.153], [-25.274, 7.166, 18.282], [-27.273, 8.513, 20.136], [-27.283, 6.161, 16.602], [-25.259, 7.204, 23.744], [-21.15, 2.315, 22.22], [-19.239, 3.379, 18.261], [-21.205, 4.718, 20.204], [-21.385, 2.318, 16.64], [-19.017, 3.448, 23.737], [-23.212, 5.949, 22.23], [-21.247, 6.995, 18.305], [-23.204, 8.338, 20.245], [-23.315, 5.851, 16.642], [-21.09, 7.104, 23.764], [-17.075, 2.293, 22.123], [-15.022, 3.577, 18.177], [-17.122, 4.57, 20.145], [-17.323, 2.078, 16.578], [-14.966, 3.527, 23.59], [-19.106, 5.87, 22.164], [-17.168, 7.008, 18.24], [-19.19, 8.188, 20.256], [-19.271, 5.68, 16.695], [-16.992, 7.025, 23.673], [-12.94, 2.377, 21.984], [-10.736, 3.709, 18.245], [-12.971, 4.774, 19.959], [-12.804, 2.559, 16.713], [-10.933, 3.589, 23.548], [-15.033, 5.888, 22.027], [-12.905, 7.252, 18.204], [-15.0, 8.246, 19.972], [-15.148, 5.96, 16.621], [-12.955, 7.14, 23.522], [-8.794, 2.419, 22.076], [-6.632, 3.639, 18.279], [-8.621, 4.897, 20.086], [-8.623, 2.546, 16.626], [-6.755, 3.656, 23.647], [-10.882, 5.982, 22.019], [-8.661, 7.24, 18.219], [-10.852, 8.372, 20.048], [-10.583, 6.014, 16.603], [-8.882, 7.224, 23.581], [-2.75, 5.728, 13.741], [-1.357, 2.862, 13.727], [0.013, 0.007, 13.678], [-5.509, 4.288, 13.678], [-4.132, 1.446, 13.721], [-9.659, 5.719, 13.725], [-8.27, 2.848, 13.738], [-6.884, -0.021, 13.719], [-12.397, 4.275, 13.678], [-11.026, 1.426, 13.673], [-16.499, 5.73, 13.7], [-15.135, 2.861, 13.672], [-13.766, -0.004, 13.677], [-19.257, 4.321, 13.695], [-17.883, 1.448, 13.732], [-19.938, 2.154, 13.817], [-18.563, 6.463, 13.808], [-17.195, 3.608, 13.818], [-2.058, 0.723, 13.832], [-0.675, 5.014, 13.834], [-6.205, 2.141, 13.823], [-4.815, 6.438, 13.825], [-3.434, 3.586, 13.828], [-8.957, 0.698, 13.832], [-7.584, 4.988, 13.819], [-13.085, 2.13, 13.777], [-11.725, 6.439, 13.802], [-10.341, 3.568, 13.834], [-15.818, 0.722, 13.821], [-14.44, 4.987, 13.797], [-2.065, 0.715, 11.516], [-0.688, 5.007, 11.516], [-19.959, 2.146, 11.516], [-4.818, 6.437, 11.516], [-3.441, 3.576, 11.516], [-8.947, 0.715, 11.516], [-7.571, 5.007, 11.516], [-6.194, 2.146, 11.516], [-11.7, 6.437, 11.516], [-10.324, 3.576, 11.516], [-15.83, 0.715, 11.516], [-14.453, 5.007, 11.516], [-13.077, 2.146, 11.516], [-18.583, 6.437, 11.516], [-17.206, 3.576, 11.516], [-19.271, 4.292, 11.635], [-17.894, 1.43, 11.635], [-16.518, 5.722, 11.635], [-1.376, 2.861, 11.635], [0.0, 0.0, 11.635], [-5.506, 4.292, 11.635], [-4.13, 1.43, 11.635], [-2.753, 5.722, 11.635], [-8.259, 2.861, 11.635], [-6.882, 0.0, 11.635], [-12.388, 4.292, 11.635], [-11.012, 1.43, 11.635], [-9.635, 5.722, 11.635], [-15.141, 2.861, 11.635], [-13.765, 0.0, 11.635], [-1.376, 2.861, 9.434], [0.0, 0.0, 9.434], [-19.271, 4.292, 9.434], [-4.13, 1.43, 9.434], [-2.753, 5.722, 9.434], [-8.259, 2.861, 9.434], [-6.882, 0.0, 9.434], [-5.506, 4.292, 9.434], [-11.012, 1.43, 9.434], [-9.635, 5.722, 9.434], [-15.141, 2.861, 9.434], [-13.765, 0.0, 9.434], [-12.388, 4.292, 9.434], [-17.894, 1.43, 9.434], [-16.518, 5.722, 9.434], [-18.583, 6.437, 9.292], [-17.206, 3.576, 9.292], [-15.83, 0.715, 9.292], [-0.688, 5.007, 9.292], [-19.959, 2.146, 9.292], [-4.818, 6.437, 9.292], [-3.441, 3.576, 9.292], [-2.065, 0.715, 9.292], [-7.571, 5.007, 9.292], [-6.194, 2.146, 9.292], [-11.7, 6.437, 9.292], [-10.324, 3.576, 9.292], [-8.947, 0.715, 9.292], [-14.453, 5.007, 9.292], [-13.077, 2.146, 9.292], [-0.688, 5.007, 7.255], [-19.959, 2.146, 7.255], [-18.583, 6.437, 7.255], [-3.441, 3.576, 7.255], [-2.065, 0.715, 7.255], [-7.571, 5.007, 7.255], [-6.194, 2.146, 7.255], [-4.818, 6.437, 7.255], [-10.324, 3.576, 7.255], [-8.947, 0.715, 7.255], [-14.453, 5.007, 7.255], [-13.077, 2.146, 7.255], [-11.7, 6.437, 7.255], [-17.206, 3.576, 7.255], [-15.83, 0.715, 7.255], [-17.894, 1.43, 7.066], [-16.518, 5.722, 7.066], [-15.141, 2.861, 7.066], [0.0, 0.0, 7.066], [-19.271, 4.292, 7.066], [-4.13, 1.43, 7.066], [-2.753, 5.722, 7.066], [-1.376, 2.861, 7.066], [-6.882, 0.0, 7.066], [-5.506, 4.292, 7.066], [-11.012, 1.43, 7.066], [-9.635, 5.722, 7.066], [-8.259, 2.861, 7.066], [-13.765, 0.0, 7.066], [-12.388, 4.292, 7.066]]}}, {"contact_thickness": "5 planes", "contact_strains": [0.0156, -0.0227], "area_A2": 147.68, "weight": 0.5, "values": {"electron_barrier_eV": -1.036, "hole_barrier_eV": 1.808, "work_function_of_slab_underside_eV": 3.672, "vacuum_level_change_on_adding_sheet_eV": 0.856, "rigid_work_of_separation_J_per_m2": 0.777, "spacing_between_outer_planes_A": 2.848}, "largest_force_eV_per_A": 0.034, "structure_from_learned_potential": {"cell_A": [[0.0, 7.152, 0.0], [-20.647, 0.0, 0.0], [0.0, 0.0, 33.043]], "symbols": ["Bi", "Bi", "Se", "Se", "Se", "Bi", "Bi", "Se", "Se", "Se", "Bi", "Bi", "Se", "Se", "Se", "Bi", "Bi", "Se", "Se", "Se", "Bi", "Bi", "Se", "Se", "Se", "Bi", "Bi", "Se", "Se", "Se", "Bi", "Bi", "Se", "Se", "Se", "Bi", "Bi", "Se", "Se", "Se", "Bi", "Bi", "Se", "Se", "Se", "Bi", "Bi", "Se", "Se", "Se", "Ta", "Ta", "Ta", "Ta", "Ta", "Ta", "Ta", "Ta", "Ta", "Ta", "Ta", "Ta", "Ta", "Ta", "Ta", "C", "C", "C", "C", "C", "C", "C", "C", "C", "C", "C", "C", "C", "C", "C", "Ta", "Ta", "Ta", "Ta", "Ta", "Ta", "Ta", "Ta", "Ta", "Ta", "Ta", "Ta", "Ta", "Ta", "Ta", "C", "C", "C", "C", "C", "C", "C", "C", "C", "C", "C", "C", "C", "C", "C", "Ta", "Ta", "Ta", "Ta", "Ta", "Ta", "Ta", "Ta", "Ta", "Ta", "Ta", "Ta", "Ta", "Ta", "Ta", "C", "C", "C", "C", "C", "C", "C", "C", "C", "C", "C", "C", "C", "C", "C", "Ta", "Ta", "Ta", "Ta", "Ta", "Ta", "Ta", "Ta", "Ta", "Ta", "Ta", "Ta", "Ta", "Ta", "Ta", "C", "C", "C", "C", "C", "C", "C", "C", "C", "C", "C", "C", "C", "C", "C", "Ta", "Ta", "Ta", "Ta", "Ta", "Ta", "Ta", "Ta", "Ta", "Ta", "Ta", "Ta", "Ta", "Ta", "Ta", "C", "C", "C", "C", "C", "C", "C", "C", "C", "C", "C", "C", "C", "C", "C"], "positions_A": [[-36.966, 7.361, 24.473], [-34.906, 8.563, 20.641], [-37.027, 9.708, 22.504], [-36.973, 7.31, 19.061], [-34.864, 8.522, 26.023], [-39.033, 10.942, 24.487], [-36.993, 12.115, 20.603], [-39.049, 13.362, 22.461], [-39.118, 10.991, 18.948], [-36.925, 12.112, 26.037], [-32.841, 7.36, 24.452], [-30.724, 8.659, 20.587], [-32.765, 9.762, 22.426], [-32.851, 7.451, 19.045], [-30.73, 8.577, 25.952], [-34.912, 10.938, 24.489], [-32.81, 12.185, 20.578], [-34.912, 13.259, 22.498], [-34.976, 10.842, 18.999], [-32.822, 12.139, 25.991], [-28.657, 7.451, 24.425], [-26.557, 8.668, 20.51], [-28.677, 9.817, 22.459], [-28.525, 7.425, 18.924], [-26.643, 8.681, 25.966], [-30.725, 10.981, 24.419], [-28.602, 12.256, 20.538], [-30.738, 13.362, 22.393], [-30.687, 11.071, 19.046], [-28.673, 12.2, 25.972], [-24.497, 7.451, 24.434], [-22.481, 8.595, 20.518], [-24.499, 9.928, 22.37], [-24.546, 7.603, 18.874], [-22.488, 8.622, 26.031], [-26.61, 11.032, 24.431], [-24.497, 12.22, 20.497], [-26.492, 13.451, 22.346], [-26.49, 11.128, 18.852], [-24.566, 12.254, 25.974], [-20.447, 7.404, 24.482], [-18.401, 8.529, 20.566], [-20.423, 9.786, 22.492], [-20.473, 7.312, 18.867], [-18.343, 8.588, 26.041], [-22.463, 11.022, 24.443], [-20.447, 12.115, 20.534], [-22.484, 13.395, 22.547], [-22.397, 10.854, 18.876], [-20.427, 12.18, 26.043], [-2.753, 5.722, 15.876], [-1.382, 2.895, 15.928], [0.009, 0.012, 15.97], [-5.515, 4.281, 15.959], [-4.128, 1.396, 15.921], [-9.643, 5.711, 15.876], [-8.272, 2.856, 15.875], [-6.906, 0.007, 15.917], [-12.383, 4.295, 15.877], [-11.015, 1.431, 15.881], [-16.507, 5.746, 15.884], [-15.127, 2.877, 15.904], [-13.755, 0.0, 15.883], [-19.244, 4.281, 15.922], [-17.878, 1.434, 15.877], [-19.945, 2.163, 16.092], [-18.557, 6.445, 16.091], [-17.175, 3.579, 16.07], [-2.06, 0.718, 16.081], [-0.676, 5.022, 16.081], [-6.209, 2.118, 16.09], [-4.833, 6.414, 16.077], [-3.454, 3.571, 16.078], [-8.974, 0.719, 16.058], [-7.598, 4.999, 16.086], [-13.068, 2.151, 16.075], [-11.695, 6.422, 16.067], [-10.333, 3.565, 16.051], [-15.813, 0.737, 16.062], [-14.444, 5.033, 16.073], [-2.065, 0.715, 13.744], [-0.688, 5.007, 13.744], [-19.959, 2.146, 13.744], [-4.818, 6.437, 13.744], [-3.441, 3.576, 13.744], [-8.947, 0.715, 13.744], [-7.571, 5.007, 13.744], [-6.194, 2.146, 13.744], [-11.7, 6.437, 13.744], [-10.324, 3.576, 13.744], [-15.83, 0.715, 13.744], [-14.453, 5.007, 13.744], [-13.077, 2.146, 13.744], [-18.583, 6.437, 13.744], [-17.206, 3.576, 13.744], [-19.271, 4.292, 13.808], [-17.894, 1.43, 13.808], [-16.518, 5.722, 13.808], [-1.376, 2.861, 13.808], [0.0, 0.0, 13.808], [-5.506, 4.292, 13.808], [-4.13, 1.43, 13.808], [-2.753, 5.722, 13.808], [-8.259, 2.861, 13.808], [-6.882, 0.0, 13.808], [-12.388, 4.292, 13.808], [-11.012, 1.43, 13.808], [-9.635, 5.722, 13.808], [-15.141, 2.861, 13.808], [-13.765, 0.0, 13.808], [-1.376, 2.861, 11.547], [0.0, 0.0, 11.547], [-19.271, 4.292, 11.547], [-4.13, 1.43, 11.547], [-2.753, 5.722, 11.547], [-8.259, 2.861, 11.547], [-6.882, 0.0, 11.547], [-5.506, 4.292, 11.547], [-11.012, 1.43, 11.547], [-9.635, 5.722, 11.547], [-15.141, 2.861, 11.547], [-13.765, 0.0, 11.547], [-12.388, 4.292, 11.547], [-17.894, 1.43, 11.547], [-16.518, 5.722, 11.547], [-18.583, 6.437, 11.55], [-17.206, 3.576, 11.55], [-15.83, 0.715, 11.55], [-0.688, 5.007, 11.55], [-19.959, 2.146, 11.55], [-4.818, 6.437, 11.55], [-3.441, 3.576, 11.55], [-2.065, 0.715, 11.55], [-7.571, 5.007, 11.55], [-6.194, 2.146, 11.55], [-11.7, 6.437, 11.55], [-10.324, 3.576, 11.55], [-8.947, 0.715, 11.55], [-14.453, 5.007, 11.55], [-13.077, 2.146, 11.55], [-0.688, 5.007, 9.371], [-19.959, 2.146, 9.371], [-18.583, 6.437, 9.371], [-3.441, 3.576, 9.371], [-2.065, 0.715, 9.371], [-7.571, 5.007, 9.371], [-6.194, 2.146, 9.371], [-4.818, 6.437, 9.371], [-10.324, 3.576, 9.371], [-8.947, 0.715, 9.371], [-14.453, 5.007, 9.371], [-13.077, 2.146, 9.371], [-11.7, 6.437, 9.371], [-17.206, 3.576, 9.371], [-15.83, 0.715, 9.371], [-17.894, 1.43, 9.288], [-16.518, 5.722, 9.288], [-15.141, 2.861, 9.288], [0.0, 0.0, 9.288], [-19.271, 4.292, 9.288], [-4.13, 1.43, 9.288], [-2.753, 5.722, 9.288], [-1.376, 2.861, 9.288], [-6.882, 0.0, 9.288], [-5.506, 4.292, 9.288], [-11.012, 1.43, 9.288], [-9.635, 5.722, 9.288], [-8.259, 2.861, 9.288], [-13.765, 0.0, 9.288], [-12.388, 4.292, 9.288], [0.0, 0.0, 7.224], [-19.271, 4.292, 7.224], [-17.894, 1.43, 7.224], [-2.753, 5.722, 7.224], [-1.376, 2.861, 7.224], [-6.882, 0.0, 7.224], [-5.506, 4.292, 7.224], [-4.13, 1.43, 7.224], [-9.635, 5.722, 7.224], [-8.259, 2.861, 7.224], [-13.765, 0.0, 7.224], [-12.388, 4.292, 7.224], [-11.012, 1.43, 7.224], [-16.518, 5.722, 7.224], [-15.141, 2.861, 7.224], [-17.206, 3.576, 7.0], [-15.83, 0.715, 7.0], [-14.453, 5.007, 7.0], [-19.959, 2.146, 7.0], [-18.583, 6.437, 7.0], [-3.441, 3.576, 7.0], [-2.065, 0.715, 7.0], [-0.688, 5.007, 7.0], [-6.194, 2.146, 7.0], [-4.818, 6.437, 7.0], [-10.324, 3.576, 7.0], [-8.947, 0.715, 7.0], [-7.571, 5.007, 7.0], [-13.077, 2.146, 7.0], [-11.7, 6.437, 7.0]]}, "structure_after_dft": {"cell_A": [[0.0, 7.152, 0.0], [-20.647, 0.0, 0.0], [0.0, 0.0, 33.043]], "symbols": ["Bi", "Bi", "Se", "Se", "Se", "Bi", "Bi", "Se", "Se", "Se", "Bi", "Bi", "Se", "Se", "Se", "Bi", "Bi", "Se", "Se", "Se", "Bi", "Bi", "Se", "Se", "Se", "Bi", "Bi", "Se", "Se", "Se", "Bi", "Bi", "Se", "Se", "Se", "Bi", "Bi", "Se", "Se", "Se", "Bi", "Bi", "Se", "Se", "Se", "Bi", "Bi", "Se", "Se", "Se", "Ta", "Ta", "Ta", "Ta", "Ta", "Ta", "Ta", "Ta", "Ta", "Ta", "Ta", "Ta", "Ta", "Ta", "Ta", "C", "C", "C", "C", "C", "C", "C", "C", "C", "C", "C", "C", "C", "C", "C", "Ta", "Ta", "Ta", "Ta", "Ta", "Ta", "Ta", "Ta", "Ta", "Ta", "Ta", "Ta", "Ta", "Ta", "Ta", "C", "C", "C", "C", "C", "C", "C", "C", "C", "C", "C", "C", "C", "C", "C", "Ta", "Ta", "Ta", "Ta", "Ta", "Ta", "Ta", "Ta", "Ta", "Ta", "Ta", "Ta", "Ta", "Ta", "Ta", "C", "C", "C", "C", "C", "C", "C", "C", "C", "C", "C", "C", "C", "C", "C", "Ta", "Ta", "Ta", "Ta", "Ta", "Ta", "Ta", "Ta", "Ta", "Ta", "Ta", "Ta", "Ta", "Ta", "Ta", "C", "C", "C", "C", "C", "C", "C", "C", "C", "C", "C", "C", "C", "C", "C", "Ta", "Ta", "Ta", "Ta", "Ta", "Ta", "Ta", "Ta", "Ta", "Ta", "Ta", "Ta", "Ta", "Ta", "Ta", "C", "C", "C", "C", "C", "C", "C", "C", "C", "C", "C", "C", "C", "C", "C"], "positions_A": [[-36.964, 7.333, 24.382], [-34.988, 8.507, 20.48], [-37.04, 9.654, 22.469], [-37.095, 7.18, 18.944], [-34.854, 8.496, 25.897], [-39.016, 10.912, 24.44], [-37.073, 12.016, 20.496], [-39.068, 13.323, 22.426], [-39.222, 10.932, 18.873], [-36.884, 12.068, 25.956], [-32.88, 7.357, 24.274], [-30.75, 8.714, 20.463], [-32.825, 9.737, 22.224], [-32.941, 7.464, 18.866], [-30.791, 8.598, 25.772], [-34.931, 10.92, 24.355], [-32.843, 12.218, 20.431], [-34.963, 13.203, 22.383], [-35.138, 10.729, 18.817], [-32.822, 12.149, 25.828], [-28.705, 7.45, 24.279], [-26.526, 8.67, 20.447], [-28.702, 9.819, 22.314], [-28.444, 7.442, 18.826], [-26.712, 8.672, 25.842], [-30.772, 10.993, 24.242], [-28.583, 12.301, 20.465], [-30.806, 13.388, 22.215], [-30.663, 11.161, 18.947], [-28.756, 12.199, 25.806], [-24.505, 7.445, 24.382], [-22.488, 8.581, 20.504], [-24.49, 9.94, 22.366], [-24.512, 7.598, 18.829], [-22.477, 8.618, 25.984], [-26.63, 11.024, 24.323], [-24.488, 12.212, 20.489], [-26.477, 13.472, 22.313], [-26.489, 11.126, 18.854], [-24.607, 12.239, 25.896], [-20.429, 7.381, 24.457], [-18.452, 8.449, 20.533], [-20.424, 9.768, 22.488], [-20.523, 7.276, 18.88], [-18.305, 8.556, 25.986], [-22.458, 11.007, 24.421], [-20.48, 12.07, 20.512], [-22.485, 13.402, 22.544], [-22.418, 10.833, 18.847], [-20.399, 12.164, 26.003], [-2.757, 5.721, 15.928], [-1.382, 2.887, 15.983], [0.006, 0.008, 16.0], [-5.517, 4.274, 15.996], [-4.13, 1.4, 15.979], [-9.645, 5.7, 15.931], [-8.273, 2.858, 15.925], [-6.911, -0.002, 15.985], [-12.384, 4.291, 15.923], [-11.015, 1.421, 15.934], [-16.505, 5.756, 15.945], [-15.129, 2.884, 15.986], [-13.747, 0.01, 15.947], [-19.246, 4.289, 15.983], [-17.88, 1.437, 15.929], [-19.948, 2.156, 16.098], [-18.564, 6.447, 16.1], [-17.181, 3.584, 16.081], [-2.061, 0.716, 16.089], [-0.681, 5.02, 16.093], [-6.205, 2.127, 16.095], [-4.828, 6.418, 16.084], [-3.45, 3.573, 16.088], [-8.974, 0.718, 16.065], [-7.592, 4.996, 16.096], [-13.066, 2.151, 16.079], [-11.69, 6.413, 16.064], [-10.334, 3.558, 16.046], [-15.81, 0.743, 16.071], [-14.443, 5.041, 16.078], [-2.065, 0.715, 13.822], [-0.688, 5.007, 13.822], [-19.959, 2.146, 13.822], [-4.818, 6.437, 13.822], [-3.441, 3.576, 13.822], [-8.947, 0.715, 13.822], [-7.571, 5.007, 13.822], [-6.194, 2.146, 13.822], [-11.7, 6.437, 13.822], [-10.324, 3.576, 13.822], [-15.83, 0.715, 13.822], [-14.453, 5.007, 13.822], [-13.077, 2.146, 13.822], [-18.583, 6.437, 13.822], [-17.206, 3.576, 13.822], [-19.271, 4.292, 13.825], [-17.894, 1.43, 13.825], [-16.518, 5.722, 13.825], [-1.376, 2.861, 13.825], [0.0, 0.0, 13.825], [-5.506, 4.292, 13.825], [-4.13, 1.43, 13.825], [-2.753, 5.722, 13.825], [-8.259, 2.861, 13.825], [-6.882, 0.0, 13.825], [-12.388, 4.292, 13.825], [-11.012, 1.43, 13.825], [-9.635, 5.722, 13.825], [-15.141, 2.861, 13.825], [-13.765, 0.0, 13.825], [-1.376, 2.861, 11.586], [0.0, 0.0, 11.586], [-19.271, 4.292, 11.586], [-4.13, 1.43, 11.586], [-2.753, 5.722, 11.586], [-8.259, 2.861, 11.586], [-6.882, 0.0, 11.586], [-5.506, 4.292, 11.586], [-11.012, 1.43, 11.586], [-9.635, 5.722, 11.586], [-15.141, 2.861, 11.586], [-13.765, 0.0, 11.586], [-12.388, 4.292, 11.586], [-17.894, 1.43, 11.586], [-16.518, 5.722, 11.586], [-18.583, 6.437, 11.591], [-17.206, 3.576, 11.591], [-15.83, 0.715, 11.591], [-0.688, 5.007, 11.591], [-19.959, 2.146, 11.591], [-4.818, 6.437, 11.591], [-3.441, 3.576, 11.591], [-2.065, 0.715, 11.591], [-7.571, 5.007, 11.591], [-6.194, 2.146, 11.591], [-11.7, 6.437, 11.591], [-10.324, 3.576, 11.591], [-8.947, 0.715, 11.591], [-14.453, 5.007, 11.591], [-13.077, 2.146, 11.591], [-0.688, 5.007, 9.373], [-19.959, 2.146, 9.373], [-18.583, 6.437, 9.373], [-3.441, 3.576, 9.373], [-2.065, 0.715, 9.373], [-7.571, 5.007, 9.373], [-6.194, 2.146, 9.373], [-4.818, 6.437, 9.373], [-10.324, 3.576, 9.373], [-8.947, 0.715, 9.373], [-14.453, 5.007, 9.373], [-13.077, 2.146, 9.373], [-11.7, 6.437, 9.373], [-17.206, 3.576, 9.373], [-15.83, 0.715, 9.373], [-17.894, 1.43, 9.353], [-16.518, 5.722, 9.353], [-15.141, 2.861, 9.353], [0.0, 0.0, 9.353], [-19.271, 4.292, 9.353], [-4.13, 1.43, 9.353], [-2.753, 5.722, 9.353], [-1.376, 2.861, 9.353], [-6.882, 0.0, 9.353], [-5.506, 4.292, 9.353], [-11.012, 1.43, 9.353], [-9.635, 5.722, 9.353], [-8.259, 2.861, 9.353], [-13.765, 0.0, 9.353], [-12.388, 4.292, 9.353], [0.0, 0.0, 7.257], [-19.271, 4.292, 7.257], [-17.894, 1.43, 7.257], [-2.753, 5.722, 7.257], [-1.376, 2.861, 7.257], [-6.882, 0.0, 7.257], [-5.506, 4.292, 7.257], [-4.13, 1.43, 7.257], [-9.635, 5.722, 7.257], [-8.259, 2.861, 7.257], [-13.765, 0.0, 7.257], [-12.388, 4.292, 7.257], [-11.012, 1.43, 7.257], [-16.518, 5.722, 7.257], [-15.141, 2.861, 7.257], [-17.206, 3.576, 7.056], [-15.83, 0.715, 7.056], [-14.453, 5.007, 7.056], [-19.959, 2.146, 7.056], [-18.583, 6.437, 7.056], [-3.441, 3.576, 7.056], [-2.065, 0.715, 7.056], [-0.688, 5.007, 7.056], [-6.194, 2.146, 7.056], [-4.818, 6.437, 7.056], [-10.324, 3.576, 7.056], [-8.947, 0.715, 7.056], [-7.571, 5.007, 7.056], [-13.077, 2.146, 7.056], [-11.7, 6.437, 7.056]]}}], "notes_on_the_results": {"notes": ["in the slab's own method the sheet's conduction edge lies at −0.53 eV from the Fermi level, so with 0.1 eV of smearing electrons enter that band and hold the Fermi level there; the electron barrier uses HSE06's edge with its spin–orbit shift, which lies at −0.51 eV from that one", "a negative electron barrier means that there is none, and its size is overstated, by up to 0.51 eV, since in the slab's own method, which has no spin–orbit coupling, that band begins to fill so much later", "a bond in the sheet has changed by over 10%, so the barriers only say where the free sheet's edges would lie"]}, "run_times": ["starting structure from the learned potential PET-MAD, 2 runs (170 to 200 atoms): 98 to 123 s each on 16 vCPUs (AMD EPYC).", "r²SCAN+rVV10 relaxation in our DFT code, 2 runs (170 to 200 atoms): 1,999 to 2,346 s each on 60 vCPUs (AMD EPYC).", "r²SCAN+rVV10 single point in our DFT code, 2 runs (170 to 200 atoms): 363 to 555 s each on 60 vCPUs (AMD EPYC).", "r²SCAN+rVV10 single points on the whole and its two parts in our DFT code, 2 runs (170 to 200 atoms): 723 to 782 s each on 60 vCPUs (AMD EPYC).", "HSE06 run on the free sheet of Bi₂Se₃ for its spin–orbit shifts, without the coupling, started from r²SCAN, in our DFT code (5 atoms): 58 s on 16 vCPUs (Intel Xeon).", "HSE06 run on the free sheet of Bi₂Se₃ for its spin–orbit shifts, with the coupling, started from r²SCAN, in our DFT code (5 atoms): 725 s on 16 vCPUs (Intel Xeon)."]}